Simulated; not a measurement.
{"formula": "Sr2MgIr3As4", "space_group": "P-4m2", "property": "plasma frequency and Fermi velocity", "method": {"name": "r²SCAN", "program": "The DFT code and BoltzTraP2 26.3.1", "known_error": "In our tests on 28 metals, its plasma frequencies missed the measured ones by 13% in the median and were mostly too high, most of all in the magnets Fe and FeSn, at 1.7 and 2.6 times the measured."}, "notes": ["BoltzTraP2 interpolated the bands from 270 irreducible k-points. The sums over the Fermi surface are at 300 K, without spin–orbit coupling. The plasma frequency is Drude's, unscreened. All electrons are taken to have one mean free path λ, which isn't calculated. Correlations that make electrons heavier are left out."], "structure": {"cell": {"a": 4.385, "c": 10.219}, "sites": [["Sr", "2g", 0, 0.5, 0.2613], ["Mg", "1a", 0, 0, 0], ["Ir", "1b", 0.5, 0.5, 0], ["Ir", "2g", 0, 0.5, 0.6093], ["As", "1c", 0.5, 0.5, 0.5], ["As", "1d", 0, 0, 0.5], ["As", "2g", 0, 0.5, 0.8558]], "relaxed_in": "r²SCAN", "starting_structure": "a calculated one from the Alexandria database"}, "values": {"plasma_frequency_eV": 4.06, "rms_fermi_velocity_1e5_m_per_s": 5.08, "resistivity_times_mean_free_path_1e-16_ohm_m2": 16.4, "lowest_plasma_frequency_eV": 2.9, "highest_plasma_frequency_eV": 4.53, "resistivity_times_mean_free_path_along_best_axis_1e-16_ohm_m2": 13.1, "resistivity_times_mean_free_path_along_worst_axis_1e-16_ohm_m2": 32.6}, "ground_state": {"method": "r²SCAN", "program": "dft", "energy_above_hull_meV_per_atom": 125, "magnetic_order": "none"}, "notes_on_the_results": {"notes": ["The plasma frequency is 4.53 eV in the ab plane and 2.90 along c, with a root mean square of 4.06. On their own k-mesh, these sums have 0.48 states per eV and atom at the Fermi level.", "The resistivity times λ is 13.1 × 10⁻¹⁶ Ω m² in the ab plane and 32.6 along c, with a harmonic mean of 16.4."]}, "run_times": {"this_property": ["r²SCAN single point with band energies (10 atoms, 256 k-points, bands at 50 k-points): 57 s on 4 vCPUs (Intel Xeon).", "r²SCAN single point with band energies, 4 runs (10 atoms, 256 k-points): from 10 s (bands at 115 k-points) to 43 s (bands at 320 k-points) on 16 vCPUs, summing to 1.7 min.", "BoltzTraP2, band interpolation and Boltzmann transport, 3 runs (10 atoms, 7 bands): from 7 s (50 irreducible k-points) to 8 s (270 irreducible k-points) on 4 vCPUs (AMD EPYC), summing to 22 s.", "Together these used 33 vCPU-minutes."]}}